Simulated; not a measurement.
{"series": "Guests making the same hops into vacancies of amorphous Ti₃₈B₂₅N₃₇: hop 3, between sites of Ti", "what_changes": "the guest", "about": "These values are gathered from the members' own records, and the series may have further members that aren't given here. A pair of members is compared in the methods that have both. The methods disagree on it if two put it in opposite orders, each by more than any stated margin, and it's otherwise too close to tell if one is within that margin. Signs are counted likewise. A percentage is null where the mean size is within the margin. Agreement between methods doesn't show that they're right.", "quantities": [{"quantity": "the energy of putting the guest on that site, against both elements, in eV", "methods_and_checks": ["Plane-wave PAW DFT, on paths that a learned potential proposed, in cells of 100 to 120 atoms that learned potentials quenched. The other methods are single points on them, and PBEsol's and RPBE's are scaled to their own volumes. This sort of host hasn't been checked. In metallic glasses, changes between guests in the main method's mean activation over the host's own atom missed those in measured activation energies of diffusion by 105% of their size. Sites differ, and one guest's barriers in one host scatter by a median 60% of their mean."], "members": [{"member": "Li", "r²SCAN": 0.95, "PBEsol": 1.21, "RPBE": 0.79}, {"member": "Be", "note": "With no vacancy beside it, the guest slid 1.4 Å off the site.", "r²SCAN": 1.54, "PBEsol": 1.75, "RPBE": 1.3}, {"member": "B", "note": "With no vacancy beside it, the guest slid 1.2 Å off the site.", "r²SCAN": 2.76, "PBEsol": 2.81, "RPBE": 2.42}, {"member": "Na", "r²SCAN": 2.21, "PBEsol": 2.58, "RPBE": 2.21}, {"member": "Mg", "r²SCAN": 1.24, "PBEsol": 1.47, "RPBE": 1.21}, {"member": "Al", "r²SCAN": 1.65, "PBEsol": 1.69, "RPBE": 1.55}, {"member": "Si", "r²SCAN": 3.26, "PBEsol": 2.88, "RPBE": 2.94}, {"member": "P", "r²SCAN": 4.36, "PBEsol": 4.28, "RPBE": 3.99}, {"member": "K", "r²SCAN": 4.5, "PBEsol": 4.57, "RPBE": 4.51}, {"member": "V", "r²SCAN": 0.97, "PBEsol": 1.08, "RPBE": 1.0}, {"member": "Cr"}, {"member": "Mn"}, {"member": "Fe"}, {"member": "Co"}, {"member": "Ni"}, {"member": "Cu", "r²SCAN": 3.32, "PBEsol": 3.42, "RPBE": 3.12}, {"member": "Zn", "r²SCAN": 3.14, "PBEsol": 3.26, "RPBE": 3.01}, {"member": "Ga", "r²SCAN": 3.52, "PBEsol": 3.42, "RPBE": 3.32}, {"member": "Ge", "r²SCAN": 4.57, "PBEsol": 4.33, "RPBE": 4.09}, {"member": "Y", "r²SCAN": 0.58, "PBEsol": 0.54, "RPBE": 0.52}, {"member": "Zr", "r²SCAN": 0.22, "PBEsol": 0.16, "RPBE": 0.17}, {"member": "Nb", "r²SCAN": 1.2, "PBEsol": 1.1, "RPBE": 1.07}, {"member": "Mo", "r²SCAN": 2.23, "PBEsol": 2.1, "RPBE": 2.03}, {"member": "Ru", "r²SCAN": 2.95, "PBEsol": 3.06, "RPBE": 2.77}, {"member": "Rh", "r²SCAN": 2.98, "PBEsol": 3.13, "RPBE": 2.8}, {"member": "Pd", "r²SCAN": 3.29, "PBEsol": 3.51, "RPBE": 3.07}, {"member": "Ag", "r²SCAN": 4.55, "PBEsol": 4.57, "RPBE": 4.3}, {"member": "In", "r²SCAN": 4.73, "PBEsol": 4.75, "RPBE": 4.63}, {"member": "Sn", "r²SCAN": 5.3, "PBEsol": 5.16, "RPBE": 4.92}, {"member": "Sb", "r²SCAN": 6.14, "PBEsol": 5.77, "RPBE": 5.58}, {"member": "La", "r²SCAN": 2.41, "PBEsol": 2.2, "RPBE": 2.1}, {"member": "Hf", "r²SCAN": 0.25, "PBEsol": 0.23, "RPBE": 0.27}, {"member": "Ta", "r²SCAN": 1.36, "PBEsol": 1.22, "RPBE": 1.22}, {"member": "W", "r²SCAN": 2.76, "PBEsol": 2.51, "RPBE": 2.5}, {"member": "Re", "r²SCAN": 3.25, "PBEsol": 3.17, "RPBE": 3.06}, {"member": "Ir", "r²SCAN": 3.8, "PBEsol": 3.86, "RPBE": 3.55}, {"member": "Pt", "r²SCAN": 3.63, "PBEsol": 3.95, "RPBE": 3.44}, {"member": "Au", "r²SCAN": 4.67, "PBEsol": 4.83, "RPBE": 4.39}, {"member": "Bi", "r²SCAN": 6.51, "PBEsol": 5.93, "RPBE": 5.92}]}, {"quantity": "the guest's binding to the vacancy, positive where they attract, in eV", "methods_and_checks": ["Plane-wave PAW DFT, on paths that a learned potential proposed, in cells of 100 to 120 atoms that learned potentials quenched. The other methods are single points on them, and PBEsol's and RPBE's are scaled to their own volumes. This sort of host hasn't been checked. In metallic glasses, changes between guests in the main method's mean activation over the host's own atom missed those in measured activation energies of diffusion by 105% of their size. Sites differ, and one guest's barriers in one host scatter by a median 60% of their mean."], "members": [{"member": "Li", "note": "The pair falls from its start with hardly any barrier, so that is no resting place."}, {"member": "Be", "r²SCAN": -0.11, "PBEsol": -0.08, "RPBE": -0.08}, {"member": "B", "note": "Its record lists a doubt.", "r²SCAN": 0.32, "PBEsol": 0.35, "RPBE": 0.35}, {"member": "Na", "note": "The pair falls from its start with hardly any barrier, so that is no resting place."}, {"member": "Mg", "note": "The pair falls from its start with hardly any barrier, so that is no resting place."}, {"member": "Al", "note": "The pair falls from its start with hardly any barrier, so that is no resting place."}, {"member": "Si", "r²SCAN": 0.51, "PBEsol": 0.43, "RPBE": 0.51}, {"member": "P", "r²SCAN": 0.92, "PBEsol": 1.09, "RPBE": 0.87}, {"member": "K", "note": "The pair falls from its start with hardly any barrier, so that is no resting place."}, {"member": "V", "r²SCAN": -0.27, "PBEsol": -0.42, "RPBE": -0.35}, {"member": "Cr"}, {"member": "Mn"}, {"member": "Fe"}, {"member": "Co"}, {"member": "Ni"}, {"member": "Cu", "r²SCAN": 0.21, "PBEsol": 0.1, "RPBE": 0.23}, {"member": "Zn", "r²SCAN": 0.2, "PBEsol": 0.13, "RPBE": 0.22}, {"member": "Ga", "r²SCAN": 0.26, "PBEsol": 0.25, "RPBE": 0.3}, {"member": "Ge", "r²SCAN": 0.54, "PBEsol": 0.54, "RPBE": 0.48}, {"member": "Y", "r²SCAN": 0.87, "PBEsol": 0.81, "RPBE": 0.74}, {"member": "Zr", "r²SCAN": 0.35, "PBEsol": 0.35, "RPBE": 0.3}, {"member": "Nb", "PBEsol": -0.05, "RPBE": -0.11}, {"member": "Mo", "note": "Its record lists a doubt.", "r²SCAN": -0.44, "PBEsol": -0.33, "RPBE": -0.36}, {"member": "Ru", "r²SCAN": -0.13, "PBEsol": -0.14, "RPBE": -0.11}, {"member": "Rh", "r²SCAN": -0.01, "PBEsol": 0.05, "RPBE": 0.05}, {"member": "Pd", "note": "Its record lists a doubt.", "r²SCAN": 0.1, "PBEsol": 0.09, "RPBE": 0.15}, {"member": "Ag", "r²SCAN": 0.54, "PBEsol": 0.48, "RPBE": 0.54}, {"member": "In", "note": "The pair falls from its start with hardly any barrier, so that is no resting place."}, {"member": "Sn", "r²SCAN": 0.74, "PBEsol": 0.76, "RPBE": 0.72}, {"member": "Sb", "r²SCAN": 0.98, "PBEsol": 0.95, "RPBE": 0.87}, {"member": "La", "note": "The pair falls from its start with hardly any barrier, so that is no resting place."}, {"member": "Hf", "r²SCAN": 0.4, "PBEsol": 0.41, "RPBE": 0.37}, {"member": "Ta", "r²SCAN": 0.01, "PBEsol": 0.04, "RPBE": 0.02}, {"member": "W", "r²SCAN": -0.35, "PBEsol": -0.25, "RPBE": -0.28}, {"member": "Re", "r²SCAN": -0.4, "PBEsol": -0.28, "RPBE": -0.32}, {"member": "Ir", "r²SCAN": 0.03, "PBEsol": 0.08, "RPBE": 0.08}, {"member": "Pt", "note": "Its record lists a doubt.", "r²SCAN": -0.36, "PBEsol": -0.07, "RPBE": -0.22}, {"member": "Au", "r²SCAN": 0.24, "PBEsol": 0.4, "RPBE": 0.35}, {"member": "Bi", "note": "Its record lists a doubt.", "r²SCAN": 0.84, "PBEsol": 0.71, "RPBE": 0.74}]}, {"quantity": "the hop's barrier, in eV", "methods_and_checks": ["Plane-wave PAW DFT, on paths that a learned potential proposed, in cells of 100 to 120 atoms that learned potentials quenched. The other methods are single points on them, and PBEsol's and RPBE's are scaled to their own volumes. This sort of host hasn't been checked. In metallic glasses, changes between guests in the main method's mean activation over the host's own atom missed those in measured activation energies of diffusion by 105% of their size. Sites differ, and one guest's barriers in one host scatter by a median 60% of their mean."], "members": [{"member": "Li", "note": "The guest hardly rests at its start, as its path rises by under 0.05 eV, on the band or in the single points."}, {"member": "Be", "r²SCAN": 0.23, "PBEsol": 0.25, "RPBE": 0.24}, {"member": "B", "note": "Its record lists a doubt.", "r²SCAN": 0.84, "PBEsol": 0.66, "RPBE": 0.87}, {"member": "Na", "note": "The guest hardly rests at its start, as its path rises by under 0.05 eV, on the band or in the single points."}, {"member": "Mg", "note": "The guest hardly rests at its start, as its path rises by under 0.05 eV, on the band or in the single points."}, {"member": "Al", "note": "The guest hardly rests at its start, as its path rises by under 0.05 eV, on the band or in the single points."}, {"member": "Si", "r²SCAN": 0.64, "PBEsol": 0.44, "RPBE": 0.61}, {"member": "P", "r²SCAN": 1.33, "PBEsol": 1.06, "RPBE": 1.2}, {"member": "K", "note": "The guest hardly rests at its start, as its path rises by under 0.05 eV, on the band or in the single points."}, {"member": "Ti", "r²SCAN": 0.56, "PBEsol": 0.5, "RPBE": 0.58}, {"member": "V", "r²SCAN": 0.46, "PBEsol": 0.49, "RPBE": 0.52}, {"member": "Cr"}, {"member": "Mn"}, {"member": "Fe"}, {"member": "Co"}, {"member": "Ni"}, {"member": "Cu", "r²SCAN": 0.43, "PBEsol": 0.43, "RPBE": 0.41}, {"member": "Zn", "PBEsol": 0.06, "RPBE": 0.13}, {"member": "Ga", "r²SCAN": 0.2, "PBEsol": 0.11, "RPBE": 0.2}, {"member": "Ge", "r²SCAN": 0.75, "PBEsol": 0.5, "RPBE": 0.65}, {"member": "Y", "r²SCAN": 0.11, "PBEsol": 0.07, "RPBE": 0.13}, {"member": "Zr", "r²SCAN": 0.42, "PBEsol": 0.4, "RPBE": 0.47}, {"member": "Nb", "r²SCAN": 0.98, "PBEsol": 0.93, "RPBE": 1.02}, {"member": "Mo", "note": "Its record lists a doubt.", "r²SCAN": 1.35, "PBEsol": 1.44, "RPBE": 1.5}, {"member": "Ru", "r²SCAN": 1.74, "PBEsol": 1.47, "RPBE": 1.68}, {"member": "Rh", "r²SCAN": 1.37, "PBEsol": 1.22, "RPBE": 1.36}, {"member": "Pd", "note": "Its record lists a doubt.", "r²SCAN": 0.75, "PBEsol": 0.8, "RPBE": 0.75}, {"member": "Ag", "r²SCAN": 0.24, "PBEsol": 0.26, "RPBE": 0.26}, {"member": "In", "note": "The guest hardly rests at its start, as its path rises by under 0.05 eV, on the band or in the single points."}, {"member": "Sn", "r²SCAN": 0.4, "PBEsol": 0.27, "RPBE": 0.53}, {"member": "Sb", "r²SCAN": 0.64, "PBEsol": 0.39, "RPBE": 0.54}, {"member": "La", "note": "The guest hardly rests at its start, as its path rises by under 0.05 eV, on the band or in the single points."}, {"member": "Hf", "r²SCAN": 0.46, "PBEsol": 0.42, "RPBE": 0.48}, {"member": "Ta", "r²SCAN": 0.92, "PBEsol": 0.81, "RPBE": 0.94}, {"member": "W"}, {"member": "Re", "r²SCAN": 1.91, "PBEsol": 1.67, "RPBE": 1.86}, {"member": "Ir", "r²SCAN": 1.62, "PBEsol": 1.47, "RPBE": 1.58}, {"member": "Pt", "note": "Its record lists a doubt.", "r²SCAN": 0.64, "PBEsol": 0.66, "RPBE": 0.57}, {"member": "Au", "r²SCAN": 0.58, "PBEsol": 0.59, "RPBE": 0.6}, {"member": "Bi", "note": "Its record lists a doubt.", "r²SCAN": 0.16, "PBEsol": 0.02, "RPBE": 0.14}]}, {"quantity": "the energy of forming the vacancy beside the guest and making the hop, over that for the host's own atom, in eV", "methods_and_checks": ["Plane-wave PAW DFT, on paths that a learned potential proposed, in cells of 100 to 120 atoms that learned potentials quenched. The other methods are single points on them, and PBEsol's and RPBE's are scaled to their own volumes. This sort of host hasn't been checked. In metallic glasses, changes between guests in the main method's mean activation over the host's own atom missed those in measured activation energies of diffusion by 105% of their size. Sites differ, and one guest's barriers in one host scatter by a median 60% of their mean."], "members": [{"member": "Li", "note": "The guest hardly rests at its start, as its path rises by under 0.05 eV, on the band or in the single points."}, {"member": "Be", "r²SCAN": -0.22, "PBEsol": -0.18, "RPBE": -0.26}, {"member": "B", "note": "Its record lists a doubt.", "r²SCAN": -0.05, "PBEsol": -0.18, "RPBE": -0.06}, {"member": "Na", "note": "The guest hardly rests at its start, as its path rises by under 0.05 eV, on the band or in the single points."}, {"member": "Mg", "note": "The guest hardly rests at its start, as its path rises by under 0.05 eV, on the band or in the single points."}, {"member": "Al", "note": "The guest hardly rests at its start, as its path rises by under 0.05 eV, on the band or in the single points."}, {"member": "Si", "r²SCAN": -0.43, "PBEsol": -0.49, "RPBE": -0.48}, {"member": "P", "r²SCAN": -0.16, "PBEsol": -0.52, "RPBE": -0.25}, {"member": "K", "note": "The guest hardly rests at its start, as its path rises by under 0.05 eV, on the band or in the single points."}, {"member": "V", "r²SCAN": 0.17, "PBEsol": 0.41, "RPBE": 0.3}, {"member": "Cr"}, {"member": "Mn"}, {"member": "Fe"}, {"member": "Co"}, {"member": "Ni"}, {"member": "Cu", "r²SCAN": -0.35, "PBEsol": -0.17, "RPBE": -0.41}, {"member": "Zn", "r²SCAN": -0.65, "PBEsol": -0.57, "RPBE": -0.67}, {"member": "Ga", "r²SCAN": -0.63, "PBEsol": -0.64, "RPBE": -0.68}, {"member": "Ge", "r²SCAN": -0.36, "PBEsol": -0.54, "RPBE": -0.41}, {"member": "Y", "r²SCAN": -1.32, "PBEsol": -1.24, "RPBE": -1.2}, {"member": "Zr", "r²SCAN": -0.49, "PBEsol": -0.44, "RPBE": -0.41}, {"member": "Nb", "r²SCAN": 0.53, "PBEsol": 0.47, "RPBE": 0.54}, {"member": "Mo", "note": "Its record lists a doubt.", "r²SCAN": 1.22, "PBEsol": 1.27, "RPBE": 1.28}, {"member": "Ru", "r²SCAN": 1.3, "PBEsol": 1.11, "RPBE": 1.21}, {"member": "Rh", "r²SCAN": 0.81, "PBEsol": 0.68, "RPBE": 0.73}, {"member": "Pd", "note": "Its record lists a doubt.", "r²SCAN": 0.08, "PBEsol": 0.22, "RPBE": 0.02}, {"member": "Ag", "r²SCAN": -0.86, "PBEsol": -0.71, "RPBE": -0.86}, {"member": "In", "note": "The guest hardly rests at its start, as its path rises by under 0.05 eV, on the band or in the single points."}, {"member": "Sn", "r²SCAN": -0.9, "PBEsol": -0.99, "RPBE": -0.77}, {"member": "Sb", "r²SCAN": -0.91, "PBEsol": -1.06, "RPBE": -0.92}, {"member": "La", "note": "The guest hardly rests at its start, as its path rises by under 0.05 eV, on the band or in the single points."}, {"member": "Hf", "r²SCAN": -0.51, "PBEsol": -0.49, "RPBE": -0.47}, {"member": "Ta", "r²SCAN": 0.34, "PBEsol": 0.27, "RPBE": 0.34}, {"member": "W", "PBEsol": 0.93, "RPBE": 1.09}, {"member": "Re", "r²SCAN": 1.74, "PBEsol": 1.45, "RPBE": 1.59}, {"member": "Ir", "r²SCAN": 1.02, "PBEsol": 0.89, "RPBE": 0.92}, {"member": "Pt", "note": "Its record lists a doubt.", "r²SCAN": 0.44, "PBEsol": 0.23, "RPBE": 0.21}, {"member": "Au", "r²SCAN": -0.22, "PBEsol": -0.31, "RPBE": -0.33}, {"member": "Bi", "note": "Its record lists a doubt.", "r²SCAN": -1.24}]}]}